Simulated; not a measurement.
{"formula": "Y4SnAsS2", "space_group": "Imma", "property": "relaxed structure and formation energy", "method": {"name": "r²SCAN", "program": "dft", "known_error": "On compounds other than oxides and halides in our tests, it missed measured formation enthalpies by 0.06 eV per atom and volumes by 1.6% on average. Its competing phases and elements may have used any of our builds. Put on one zero, their energies agreed within 0.13 meV per atom in nine of ten, but about one magnetic run in fifty ended in another state."}, "notes": ["A learned potential took the relaxation's first steps, and DFT finished it. No distortion of lower symmetry was looked for, except any that an order of spins or orbitals brings, so the crystal may be unstable against one.", "The values with spin–orbit coupling rest on a further run, with no atom moved. All the others leave it out.", "The hull is built from a list of measured and predicted phases of these elements, in the same method. Most of those were relaxed by a learned potential and then loosely by DFT, which in a few left the potential's cell as it was.", "In our tests the cohesive energies of 22 transition metals missed by 0.4 eV per atom on average, and a compound carries its elements' errors in proportion.", "The states at the Fermi level are averaged over about 0.1 eV.", "A label such as Y1 counts that element's sites, in the structure's order.", "Our list of phases has no other structure of this formula, so none was compared."], "structure": {"cell": {"a": 8.185, "b": 8.209, "c": 11.614}, "sites": [["Y", "8h", 0, 0.0102, 0.7498], ["Y", "8i", 0.251, 0.25, 0.5038], ["Sn", "4c", 0.25, 0.25, 0.25], ["As", "4a", 0, 0, 0], ["S", "4b", 0, 0, 0.5], ["S", "4d", 0.25, 0.25, 0.75]], "relaxed_in": "r²SCAN", "before_relaxation": {"source": "a calculated one from the Alexandria database", "space_group": "Imma", "cell": {"a": 8.128, "b": 8.261, "c": 11.64}, "sites": [["Y", "8h", 0, 0.014, 0.7489], ["Y", "8i", 0.2494, 0.25, 0.5053], ["Sn", "4c", 0.25, 0.25, 0.25], ["As", "4a", 0, 0, 0], ["S", "4b", 0, 0, 0.5], ["S", "4d", 0.25, 0.25, 0.75]]}}, "values": {"formation_energy_eV_per_atom": -1.775, "energy_above_hull_meV_per_atom": 61, "cohesive_energy_eV_per_atom": 5.34, "band_gap_eV": 0.0, "states_at_fermi_level_per_eV_per_atom": 0.29, "unenhanced_sommerfeld_coefficient_mJ_per_K2_per_mol_of_atoms": 0.69, "density_g_per_cm3": 5.22, "volume_Å3_per_atom": 24.39, "magnetic_order": "none", "formation_energy_with_spin_orbit_eV_per_atom": -1.777, "band_gap_with_spin_orbit_eV": 0.0, "states_at_fermi_level_with_spin_orbit_per_eV_per_atom": 0.3, "dimensions_of_bonding": 3, "is_polar": false, "nearest_neighbours_Å": {"Y–S": 2.84, "Y–As": 2.89, "Y–Sn": 2.95}, "neighbours": {"Y1": "3 S (2 at 2.84 and 1 at 2.90 Å), 1 As at 2.91 Å and 2 Sn at 2.96 Å [YS₃As, with angles of 91, 92 and 177°]", "Y2": "3 S (1 at 2.86 and 2 at 2.90 Å), 2 As at 2.89 Å and 1 Sn at 2.95 Å", "Sn": "6 Y (2 at 2.95 and 4 at 2.96 Å) [octahedron]", "As": "6 Y (4 at 2.89 and 2 at 2.91 Å)", "S1": "6 Y at 2.90 Å", "S2": "6 Y (4 at 2.84 and 2 at 2.86 Å)"}, "shortest_distances_of_other_pairs_Å": {"Y–Y": 3.94}, "lowest_mixture_of_other_formulas": [{"formula": "Y3As2S", "space_group": "Immm", "share_of_atoms": 0.375, "formation_energy_eV_per_atom": -2.009, "structure_is_from": "Alexandria"}, {"formula": "Y5Sn3S", "space_group": "P6_3/mcm", "share_of_atoms": 0.316, "formation_energy_eV_per_atom": -1.273, "structure_is_by_analogy": true}, {"formula": "Y5S6", "space_group": "C2/m", "share_of_atoms": 0.279, "formation_energy_eV_per_atom": -2.368, "structure_is_from": "Alexandria"}, {"formula": "YSn2", "space_group": "Cmcm", "share_of_atoms": 0.029, "formation_energy_eV_per_atom": -0.639, "structure_is_from": "the Materials Project"}], "energy_above_that_mixture_meV_per_atom": 61}, "notes_on_the_results": {"notes": ["Through its 1 As and 3 S, Y1 shares edges with 5 Y, and corners with 10 Y (Y–S/As–Y 92 to 180°). Through its 2 As and 3 S, Y2 shares edges with 8 Y, and corners with 9 Y (Y–As/S–Y 92 to 180°). That count leaves out Sn.", "The formation energy is relative to hcp Y (ferromagnetic in r²SCAN, unlike the real metal; the moments lower that metal by about 40 meV per Y atom), grey Sn, black As (not its usual form) and orthorhombic S₈.", "No lower state came from starting with parallel spins.", "Its electrons could fill whole bands, but these overlap the next by at least 1.18 eV."]}, "run_times": {"relaxation_and_ground_state": ["The learned potential PET-MAD, first guess at the structure, which DFT may not use (16 atoms): 16 s on 4 vCPUs (AMD EPYC).", "r²SCAN single point, 2 runs (16 atoms): 29 s (108 k-points, light settings) and 38 s (3×3×3 k-mesh, spin-polarised) on 4 vCPUs (Intel Xeon).", "r²SCAN single point, 3 runs (16 atoms): from 6 s (108 k-points, spin-polarised, light settings) to 11 s (6×6×6 k-mesh) on 16 vCPUs (AMD EPYC), summing to 24 s.", "r²SCAN relaxation (16 atoms, 5×5×5 k-mesh, 5 steps): 14 s on 16 vCPUs (AMD EPYC).", "r²SCAN single point with band energies (16 atoms, 5×5×5 k-mesh, bands at 95 k-points): 13 s on 16 vCPUs (AMD EPYC).", "r²SCAN single point with density of states (16 atoms, 48 k-points, 384-point k-mesh for the density of states): 41 s on 16 vCPUs (AMD EPYC).", "r²SCAN+SOC single point with density of states (16 atoms, 48 k-points, 384-point k-mesh for the density of states): 67 s on 16 vCPUs (Intel Xeon).", "Together these used 48 vCPU-minutes."]}}